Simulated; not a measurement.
{"material": "amorphous SiO₂/largely crystalline HfO₂ with an oxide layer of 75% P and 25% Pa", "family": "dipole layers between amorphous silica and largely crystalline hafnia", "design": {"dopant": "P", "codopant": "Pa", "share": 25}, "added_cations_1e14_per_cm2": {"P": 5.44, "Pa": 1.81}, "method": "Learned potentials made this structure. NEP89 quenched the two films, and PET-MAD relaxed them, and then, with every mass set to 25 u, melted the middle of the stack at 5000 K, held it at 3200 K for 4.5 ps, cooled it to 1400 K in 9 ps and then to 100 K, and relaxed it. r²SCAN at 500 eV (PAW, Γ point, dipole correction) then relaxed it for up to 12 steps, towards 0.12 eV/Å. Atoms tagged 0 stayed where the potentials put them, and those tagged 2 moved as one body. The undoped stacks' and crystalline oxides' values were calculated beforehand in the DFT code, with the same PAW files. A threshold shift is the vacuum step of a blank, which is the same stack with a layer of HfO₂, less this stack's. In trials with P alone, no chain of bonds joined the silica to the hafnia in 3 of 16 cells. The shift of such a cell is that of two separate faces with the oxide between them, and not of a bonded gate stack.", "check_against_measurements": "This method missed its check: for six elements, differences between mean shifts were 0.32 V off, where 0.25 was allowed and predicting no change gives 0.44. That supports a large change's direction, and not its size. The other quantities are unchecked. No measured shift was compared for P. No measured shift was compared for Pa.", "limits": "There is no silicon channel, gate metal or fixed charge, and the layer was put at the interface by hand. The potentials have no explicit long-range electrostatics. PET-MAD's energies favour large dipoles more than r²SCAN's do, so it probably exaggerates differences between layers. The slab's free faces can set its gap. The melt's height is fixed by an assumed volume for each oxide, which the added thickness mostly repeats.", "note": "This is one small glass. Its step scatters from glass to glass by 0.6 to 1.2 V, depending on the layer, so only the mean of many is a prediction. A state's shares are as the DFT code divides it among the atoms, and another division would give other shares.", "zero_of_the_shifts": "The blank only adds HfO₂ to HfO₂, which should shift nothing, yet its vacuum step lies 0.26 ± 0.05 V from that of the stack with no layer, for an unknown cause. So the zero of these shifts is unsure by about that much, and those from the blank were mostly more negative than the measured ones.", "threshold_shift_of_all_cells_V": {"mean": -0.594, "standard_error": 0.094, "cells": 126, "mean_from_the_stack_with_no_layer": -0.326}, "r2SCAN": {"vacuum_step_hafnia_less_silica_eV": 0.574, "slab_gap_eV": 1.835, "highest_filled_state_shares": {"O": 0.95, "Si": 0.0, "Hf": 0.05, "P": 0.0, "Pa": 0.0}, "lowest_empty_state_shares": {"O": 0.1, "Si": 0.0, "Hf": 0.0, "P": 0.0, "Pa": 0.9}, "threshold_shift_V": -1.348, "largest_force_left_eV_per_angstrom": 0.849, "dopants": {"P": {"effective_coordination_number": 3.9, "oxygen_bond_angstrom": 1.539, "share_of_its_oxygens_on_Si": 0.09, "share_of_its_oxygens_on_Hf": 0.41}, "Pa": {"effective_coordination_number": 4.72, "oxygen_bond_angstrom": 2.158, "share_of_its_oxygens_on_Si": 0.0, "share_of_its_oxygens_on_Hf": 0.33}}, "Si_O_Si_bridges": 47, "oxygens_on_one_Si": 2, "O_O_bonds": 0}, "structure_from_the_learned_potentials": {"cell_angstrom": [10.5, 10.5, 30.0], "elements": "O O O O O O Si O O O O Si O Si O O O O O O Si Si O O O Si O O Si Si O O Si O O O Si Si O O O Si O Si O Si O O O O O Si Si Si O O Si Si O Si O Si O Si O O O Si O O O Si O O O Hf O O O Hf Hf Hf O O O Hf Hf O O O O O O O O O O O Hf O O Hf O Hf O Hf O O Hf Hf O O Hf O O Hf Hf Hf O O O O O Hf Hf Hf O O O O O O Hf O O O Hf Hf O O Hf Hf O O O O P O P O O O O P O O O O P O O Pa O O Pa P O P O O O O", "tags": "1000110101101101010001000110101111010011010010111001100011011011001000101211222212112122121222211111122121122121211221122221211112122112111222121111111111111111111111111111", "positions_angstrom": [[0.291, 5.684, 12.285], [0.661, 9.747, 8.026], [6.392, 0.08, 5.761], [7.056, 6.276, 7.651], [8.961, 1.055, 11.46], [6.557, 4.344, 9.462], [3.548, 4.322, 8.273], [9.262, 9.872, 13.69], [1.014, 5.761, 5.403], [2.391, 7.224, 8.938], [6.918, 7.911, 10.44], [2.032, 4.522, 5.702], [3.471, 6.889, 11.349], [6.201, 9.174, 9.715], [0.21, 8.219, 5.908], [8.392, 2.017, 9.257], [8.786, 9.761, 6.751], [3.826, 5.229, 9.547], [6.623, 9.384, 8.175], [3.448, 2.837, 8.92], [7.683, 5.137, 8.582], [3.21, 8.017, 10.15], [4.848, 4.446, 7.304], [6.923, 8.059, 5.826], [3.56, 4.6, 5.05], [0.917, 6.527, 9.174], [6.83, 2.619, 11.361], [0.083, 6.417, 7.814], [1.579, 10.23, 9.306], [8.781, 2.547, 7.775], [7.171, 5.443, 11.76], [2.488, 4.398, 11.823], [0.36, 9.857, 13.39], [2.106, 9.191, 10.463], [0.452, 0.403, 5.648], [0.221, 3.062, 11.491], [10.4, 6.648, 6.204], [6.131, 1.59, 6.328], [0.976, 5.02, 9.821], [8.84, 7.395, 12.049], [1.228, 3.154, 5.253], [0.934, 4.506, 11.369], [7.602, 1.926, 6.888], [0.953, 1.858, 6.214], [0.23, 7.439, 10.329], [5.069, 4.354, 5.697], [8.544, 5.955, 9.708], [4.627, 8.737, 9.809], [5.039, 2.135, 16.239], [2.431, 1.623, 6.824], [10.278, 2.245, 7.268], [0.028, 1.456, 11.299], [7.652, 1.412, 10.581], [3.51, 1.493, 8.016], [5.62, 2.829, 5.376], [5.017, 1.381, 7.482], [7.849, 6.711, 10.987], [6.422, 4.175, 11.073], [8.871, 6.285, 5.718], [3.68, 5.264, 11.151], [0.72, 0.964, 9.918], [7.275, 6.494, 6.059], [4.933, 4.375, 11.721], [10.437, 7.233, 11.915], [2.263, 4.556, 7.314], [8.531, 4.134, 7.643], [6.668, 0.116, 10.397], [10.399, 9.663, 6.58], [6.222, 5.468, 5.304], [3.064, 0.186, 8.825], [0.651, 8.367, 12.819], [7.186, 9.444, 6.64], [4.158, 9.204, 20.875], [4.044, 10.232, 24.938], [4.053, 1.371, 21.274], [9.255, 8.096, 20.732], [9.28, 2.586, 22.936], [7.54, 7.792, 24.892], [7.546, 10.235, 24.94], [5.791, 3.833, 24.52], [5.94, 2.875, 20.849], [7.543, 1.175, 23.415], [9.719, 1.541, 19.17], [5.381, 9.544, 18.463], [4.042, 2.54, 24.887], [0.598, 0.207, 19.591], [4.046, 6.42, 23.414], [9.293, 0.056, 23.126], [0.668, 8.082, 16.743], [4.04, 4.983, 24.946], [0.652, 6.624, 21.216], [2.286, 2.579, 22.935], [0.546, 4.979, 24.95], [9.288, 7.833, 22.934], [5.795, 0.057, 23.123], [2.252, 4.302, 19.33], [8.737, 9.619, 16.066], [7.174, 7.995, 17.58], [2.224, 2.821, 20.811], [7.544, 6.762, 21.334], [5.655, 4.388, 19.352], [5.796, 9.085, 24.512], [5.789, 2.583, 22.932], [3.96, 5.343, 19.672], [7.541, 4.984, 24.95], [9.143, 2.505, 20.777], [7.448, 1.438, 21.361], [0.536, 2.537, 24.89], [9.29, 3.834, 24.524], [6.038, 8.078, 20.924], [5.795, 5.304, 23.13], [3.994, 3.898, 21.107], [7.543, 6.423, 23.42], [3.944, 6.629, 21.25], [5.404, 7.151, 19.128], [2.297, 9.082, 24.513], [0.547, 6.417, 23.418], [9.21, 8.11, 17.432], [2.377, 9.412, 19.044], [2.302, 7.829, 22.928], [7.536, 2.541, 24.893], [4.05, 7.79, 24.886], [9.294, 5.307, 23.138], [2.346, 8.092, 20.766], [4.043, 1.171, 23.412], [0.512, 5.4, 19.563], [2.311, 6.796, 19.053], [7.572, 9.186, 20.622], [0.632, 1.352, 21.325], [0.552, 7.788, 24.884], [5.476, 1.832, 19.086], [2.295, 5.301, 23.128], [9.294, 9.086, 24.518], [2.331, 1.433, 19.318], [9.53, 6.843, 19.126], [0.544, 10.228, 24.943], [5.968, 3.284, 17.732], [4.036, 0.283, 19.563], [0.293, 3.869, 20.809], [2.291, 0.053, 23.124], [0.542, 1.169, 23.417], [2.292, 3.833, 24.52], [9.709, 9.332, 18.9], [5.796, 7.832, 22.928], [1.199, 10.269, 14.713], [7.454, 4.708, 17.367], [8.124, 2.577, 15.555], [2.759, 5.977, 15.887], [8.348, 10.41, 14.843], [3.515, 0.702, 14.199], [9.161, 6.249, 16.381], [9.107, 3.798, 15.719], [9.953, 4.482, 17.983], [3.653, 4.754, 15.857], [2.852, 10.369, 16.557], [3.079, 8.7, 14.807], [0.761, 0.573, 12.418], [7.056, 2.928, 14.513], [5.727, 8.143, 17.952], [2.933, 3.492, 15.289], [7.711, 3.763, 20.462], [4.794, 2.541, 14.389], [9.024, 1.414, 15.014], [6.932, 0.077, 14.467], [2.605, 8.004, 17.003], [2.745, 10.17, 15.049], [0.59, 9.179, 21.01], [8.906, 4.877, 16.953], [4.25, 4.545, 17.288], [4.902, 4.74, 14.9], [4.784, 7.747, 16.814], [7.561, 2.173, 16.889]]}, "structure_after_r2SCAN": {"cell_angstrom": [10.5, 10.5, 30.0], "elements": "O O O O O O Si O O O O Si O Si O O O O O O Si Si O O O Si O O Si Si O O Si O O O Si Si O O O Si O Si O Si O O O O O Si Si Si O O Si Si O Si O Si O Si O O O Si O O O Si O O O Hf O O O Hf Hf Hf O O O Hf Hf O O O O O O O O O O O Hf O O Hf O Hf O Hf O O Hf Hf O O Hf O O Hf Hf Hf O O O O O Hf Hf Hf O O O O O O Hf O O O Hf Hf O O Hf Hf O O O O P O P O O O O P O O O O P O O Pa O O Pa P O P O O O O", "tags": "1000110101101101010001000110101111010011010010111001100011011011001000101211222212112122121222211111122121122121211221122221211112122112111222121111111111111111111111111111", "positions_angstrom": [[0.303, 5.62, 12.258], [0.661, 9.747, 8.026], [6.392, 0.08, 5.761], [7.056, 6.276, 7.651], [9.002, 0.997, 11.523], [6.581, 4.335, 9.468], [3.548, 4.322, 8.273], [9.621, 9.645, 14.125], [1.014, 5.761, 5.403], [2.406, 7.211, 8.916], [6.968, 7.92, 10.453], [2.032, 4.522, 5.702], [3.489, 6.89, 11.337], [6.235, 9.175, 9.726], [0.21, 8.219, 5.908], [8.46, 1.98, 9.262], [8.786, 9.761, 6.751], [3.831, 5.247, 9.522], [6.623, 9.384, 8.175], [3.448, 2.837, 8.92], [7.683, 5.137, 8.582], [3.245, 7.993, 10.125], [4.848, 4.446, 7.304], [6.923, 8.059, 5.826], [3.56, 4.6, 5.05], [0.94, 6.489, 9.168], [6.946, 2.639, 11.364], [0.083, 6.417, 7.814], [1.593, 10.194, 9.316], [8.781, 2.547, 7.775], [7.275, 5.426, 11.767], [2.525, 4.392, 11.777], [0.66, 9.696, 13.555], [2.147, 9.16, 10.456], [0.452, 0.403, 5.648], [0.303, 2.984, 11.543], [10.4, 6.648, 6.204], [6.131, 1.59, 6.328], [0.975, 4.974, 9.798], [8.91, 7.4, 12.047], [1.228, 3.154, 5.253], [0.97, 4.448, 11.349], [7.602, 1.926, 6.888], [0.953, 1.858, 6.214], [0.274, 7.403, 10.327], [5.069, 4.354, 5.697], [8.564, 5.962, 9.687], [4.663, 8.731, 9.813], [5.986, 1.623, 17.162], [2.431, 1.623, 6.824], [10.278, 2.245, 7.268], [0.09, 1.369, 11.436], [7.729, 1.402, 10.599], [3.51, 1.493, 8.016], [5.62, 2.829, 5.376], [5.017, 1.381, 7.482], [7.906, 6.713, 10.988], [6.472, 4.182, 11.087], [8.871, 6.285, 5.718], [3.716, 5.268, 11.133], [0.749, 0.867, 10.048], [7.275, 6.494, 6.059], [4.997, 4.459, 11.669], [10.498, 7.183, 11.914], [2.263, 4.556, 7.314], [8.531, 4.134, 7.643], [6.713, 0.118, 10.412], [10.399, 9.663, 6.58], [6.222, 5.468, 5.304], [3.064, 0.186, 8.825], [0.818, 8.252, 12.812], [7.186, 9.444, 6.64], [4.872, 8.721, 21.445], [4.739, 9.735, 25.55], [4.782, 0.892, 21.899], [9.936, 7.596, 21.351], [9.975, 2.089, 23.548], [8.235, 7.295, 25.504], [8.241, 9.738, 25.552], [6.486, 3.336, 25.132], [6.585, 2.351, 21.482], [8.238, 0.678, 24.027], [10.464, 0.982, 19.727], [6.028, 9.195, 18.948], [4.737, 2.042, 25.499], [1.339, -0.314, 20.178], [4.741, 5.922, 24.026], [9.988, -0.442, 23.738], [1.272, 7.548, 17.363], [4.736, 4.486, 25.558], [1.316, 6.126, 21.811], [2.981, 2.082, 23.547], [1.242, 4.482, 25.562], [9.983, 7.336, 23.546], [6.49, -0.441, 23.735], [2.892, 3.792, 19.928], [9.414, 9.135, 16.529], [7.783, 7.618, 18.051], [2.875, 2.333, 21.424], [8.257, 6.249, 21.922], [6.363, 4.063, 20.143], [6.491, 8.588, 25.124], [6.484, 2.086, 23.544], [4.598, 4.85, 20.318], [8.236, 4.487, 25.562], [9.828, 1.935, 21.292], [8.129, 0.98, 22.001], [1.232, 2.04, 25.502], [9.985, 3.337, 25.136], [6.733, 7.534, 21.544], [6.49, 4.807, 23.742], [4.619, 3.4, 21.7], [8.238, 5.926, 24.032], [4.645, 6.16, 21.848], [6.08, 6.79, 19.679], [2.992, 8.584, 25.125], [1.242, 5.92, 24.03], [9.83, 7.673, 18.052], [3.108, 8.892, 19.578], [2.997, 7.331, 23.54], [8.231, 2.044, 25.505], [4.745, 7.293, 25.498], [9.99, 4.81, 23.75], [3.062, 7.604, 21.37], [4.738, 0.673, 24.024], [1.189, 4.924, 20.156], [2.959, 6.297, 19.634], [8.239, 8.683, 21.212], [1.322, 0.838, 21.917], [1.247, 7.29, 25.496], [6.153, 1.39, 19.781], [2.99, 4.804, 23.74], [9.989, 8.589, 25.13], [3.054, 0.937, 19.936], [10.15, 6.381, 19.702], [1.24, 9.731, 25.555], [6.93, 2.949, 18.598], [4.768, -0.165, 20.174], [0.905, 3.364, 21.35], [2.986, -0.444, 23.736], [1.237, 0.672, 24.029], [2.988, 3.336, 25.132], [10.386, 8.852, 19.494], [6.491, 7.335, 23.54], [1.76, 9.941, 14.731], [8.234, 4.406, 17.918], [8.893, 2.198, 16.269], [3.465, 5.339, 16.64], [8.924, 10.066, 15.473], [4.145, 0.15, 14.939], [9.904, 5.882, 16.863], [9.872, 3.424, 16.277], [10.738, 4.119, 18.486], [4.407, 4.151, 16.625], [2.937, 9.852, 16.994], [3.47, 8.185, 15.338], [0.79, 0.512, 12.618], [7.745, 2.537, 15.316], [6.345, 7.767, 18.478], [3.751, 2.764, 16.279], [8.37, 2.95, 20.42], [5.569, 1.818, 15.337], [9.717, 1.01, 15.662], [7.466, -0.171, 15.315], [3.192, 7.53, 17.604], [3.105, 9.648, 15.507], [1.305, 8.667, 21.588], [9.685, 4.532, 17.472], [5.131, 4.084, 18.022], [5.536, 4.095, 15.54], [5.354, 7.373, 17.371], [8.471, 1.828, 17.658]]}, "run_times": ["melt and quench of 2 cells with the learned potential PET-MAD, 64 runs (172 atoms): 2,131 to 17,304 s each on 4 vCPUs (AMD EPYC, Intel Xeon).", "r²SCAN relaxation, 128 runs (172 atoms): 285 to 2,963 s each on 16 vCPUs (AMD EPYC, Intel Xeon).", "HSE06 single point, 4 runs (172 atoms): 396 to 627 s each on 16 vCPUs (AMD EPYC)."]}